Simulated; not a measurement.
{"material": "amorphous Hf₃₅Y₃₄Zr₃₁ oxynitride with 34% N", "family": "amorphous high-κ oxides", "design": {"base": "Hf", "second": "Zr", "second_percent": 31, "third": "Y", "third_percent": 34, "fourth": null, "fourth_percent": 0, "nitrogen": 34}, "nominal_atomic_percent": {"Hf": 13.65, "N": 20.74, "O": 40.26, "Y": 13.26, "Zr": 12.09}, "method": "One cell of this glass, which learned potentials quenched from the melt and DFT then relaxed. One cell's values scatter about the glass's. Springs kept the hot anions from pairing. So fast a quench leaves more disorder than a real glass has, and the composition may really crystallise or unmix. VASP then calculated the cells in r²SCAN+rVV10 at one k-point, without spin. A cell counts as relaxed if no force is over 0.15 eV/Å. A learned potential proposes how the ions follow a strain or a field, and directions in which it slides are pinned. That can leave one cell's modulus a fifth too high. The moduli are Voigt's averages, an upper bound. Neighbours are counted within 1.32 times the cation's usual distance to its three nearest anions, and their means are over the cations. The mean bond length averages each kind of bond's median. The formation energy is from the elements' crystals and molecules, whose runs had their own cutoff and k-meshes, with no correction. The electrons' responses are plain r²SCAN's. The spectrum is of independent electrons on a finer mesh, with the empty bands raised by HSE06's shift. Tauc's line is fitted where α is 30,000 to 200,000 per cm, and no gap is given where it ends well below the cells' lowest transitions. The index is at 633 nm, from ε∞ in a finite field, with that spectrum's dispersion.", "check_against_measurements": {"summary": "Against measurements on dense films and bulk glasses of oxides and oxynitrides, this method's mean error, and its root-mean-square error in a change, were: density 1% low and 5% (45 cases); Young's modulus 18% low and 21% (29 cases); index 1% high and 3% (34 cases); dielectric constant κ 3% low and 37% (76 cases); Tauc gap 13% low and 23% (31 cases, and 1 with no value). Over amorphous materials of all sorts, they were 1% high and 2% for 50 bond lengths, and 1% high and 13% for 53 coordination numbers. No formation energy or thermal conductivity was compared.", "properties": {"density": {"bar": "met", "least_change_taken_as_resolved": "12%"}, "Young's modulus": {"bar": "missed, with an error in a change of 21% (23% among films), against a bar of 11% and 64% for predicting no change", "least_change_taken_as_resolved": "26%"}, "refractive index": {"bar": "missed, with an error in a change of 4.1% among films, against a bar of 3.5% and 19% for predicting no change", "least_change_taken_as_resolved": "7%"}, "dielectric constant κ": {"bar": "missed, with an error in a change of 37% (45% among films), against a bar of 15% and 90% for predicting no change", "least_change_taken_as_resolved": "57%"}, "Tauc gap": {"bar": "missed, with an error in a change of 23%, against a bar of 9% and 39% for predicting no change", "least_change_taken_as_resolved": "26%"}, "mean bond length": {"bar": "missed, with an error in a change of 2.7% among films, against a bar of 2% and 22% for predicting no change", "least_change_taken_as_resolved": "4%"}, "mean coordination number": {"bar": "missed, with an error in a change of 13% (15% among films), against a bar of 10% and 69% for predicting no change", "least_change_taken_as_resolved": "17%"}}}, "known_limit": "In the comparison with measurements, five of nine films with much La or Zr had a calculated κ of 1.6 to 1.8 times the measured one, though two of LaLuO₃ had a third too little. So a rise in κ that comes from adding either may not be real.", "atoms_in_the_cell": {"Hf": 14, "N": 21, "O": 40, "Y": 13, "Zr": 12}, "density_g_per_cm3": 7.102, "youngs_modulus_gpa": 147.746, "mean_coordination": 6.077, "mean_bond_length_angstrom": 2.21, "formation_energy_ev_per_atom": -3.025, "static_dielectric_constant": 26.986, "refractive_index": 2.376, "tauc_gap_ev": 3.252, "bulk_modulus_gpa": 136.173, "shear_modulus_gpa": 56.0, "electronic_dielectric_constant": 5.318, "hse06_gap_between_levels_at_gamma_ev": 3.299, "failures": [], "structure_from_the_learned_potential": {"cubic_cell_side_angstrom": 11.003, "positions_angstrom": {"Hf": [[3.485, 5.952, 7.161], [7.351, 3.542, 10.779], [4.711, 2.391, 5.622], [0.187, 2.806, 4.344], [6.565, 9.223, 8.44], [6.475, 4.16, 7.482], [0.238, 3.352, 0.506], [2.602, 9.175, 1.557], [6.281, 7.306, 5.745], [2.198, 0.658, 10.674], [5.604, 0.158, 0.786], [7.802, 9.125, 0.312], [3.046, 8.006, 4.219], [0.644, 9.977, 4.143]], "N": [[1.416, 10.784, 1.348], [8.111, 5.378, 9.988], [1.3, 8.353, 3.012], [7.463, 4.429, 1.65], [5.734, 2.185, 0.358], [6.915, 7.285, 1.017], [5.416, 0.499, 5.246], [7.734, 8.023, 9.584], [2.849, 4.823, 8.764], [6.727, 10.621, 10.041], [10.864, 5.895, 7.615], [2.311, 6.593, 5.537], [7.681, 7.986, 7.003], [3.219, 6.424, 2.894], [6.565, 3.221, 5.58], [7.082, 10.161, 1.946], [4.816, 8.649, 5.307], [5.502, 5.887, 6.943], [1.767, 9.502, 6.093], [3.365, 4.146, 6.11], [3.82, 10.496, 10.947]], "O": [[9.974, 10.278, 3.101], [1.12, 1.04, 4.368], [2.126, 2.442, 0.839], [10.117, 1.425, 8.268], [7.738, 1.781, 3.256], [7.616, 9.732, 4.741], [0.795, 2.792, 6.528], [1.273, 4.328, 3.622], [7.815, 10.792, 7.558], [2.961, 1.204, 6.647], [1.38, 10.53, 9.205], [2.95, 10.219, 3.836], [9.1, 2.303, 10.959], [4.863, 2.759, 7.624], [9.496, 8.217, 1.105], [4.641, 5.888, 0.49], [4.863, 0.655, 2.59], [1.928, 8.144, 10.979], [9.569, 6.263, 3.113], [10.409, 6.865, 10.129], [7.362, 2.44, 8.778], [5.728, 4.438, 9.595], [3.815, 2.785, 3.774], [9.383, 10.564, 10.795], [1.659, 5.001, 0.363], [9.445, 3.281, 5.135], [7.027, 6.838, 3.955], [5.273, 4.848, 3.429], [2.083, 7.361, 8.249], [3.142, 2.057, 9.429], [8.285, 5.024, 7.26], [5.068, 7.84, 9.061], [4.636, 10.262, 7.979], [10.694, 2.383, 2.39], [10.296, 8.776, 7.941], [10.34, 8.419, 5.138], [10.342, 4.883, 1.2], [9.99, 0.177, 5.767], [4.566, 8.643, 2.509], [0.265, 3.737, 9.476]], "Y": [[10.916, 9.014, 10.339], [8.844, 8.356, 3.287], [5.915, 2.829, 2.615], [9.155, 0.818, 1.875], [2.656, 1.189, 2.781], [7.829, 1.311, 5.337], [0.741, 0.45, 7.07], [3.22, 8.958, 9.25], [8.112, 4.799, 3.861], [5.219, 1.241, 9.047], [3.647, 4.029, 10.729], [0.89, 6.184, 2.297], [10.044, 3.688, 7.537]], "Zr": [[3.222, 4.806, 4.154], [0.768, 7.599, 6.583], [2.563, 3.096, 7.652], [8.811, 6.154, 0.796], [8.96, 6.702, 8.42], [5.778, 10.06, 3.717], [8.599, 0.865, 9.342], [3.777, 10.393, 6.08], [5.328, 6.541, 2.271], [6.172, 6.473, 10.18], [9.019, 9.468, 6.406], [1.029, 5.767, 9.384]]}}, "structure_relaxed_by_dft": {"cubic_cell_side_angstrom": 10.994, "positions_angstrom": {"Hf": [[3.495, 5.956, 7.182], [7.355, 3.54, 10.767], [4.708, 2.408, 5.623], [0.199, 2.823, 4.364], [6.542, 9.206, 8.421], [6.475, 4.164, 7.475], [0.249, 3.342, 0.52], [2.603, 9.182, 1.558], [6.286, 7.308, 5.724], [2.189, 0.657, 10.661], [5.594, 0.167, 0.775], [7.804, 9.124, 0.307], [3.029, 8.004, 4.221], [0.627, 9.986, 4.162]], "N": [[1.38, 10.772, 1.329], [8.11, 5.365, 9.979], [1.288, 8.359, 3.028], [7.459, 4.411, 1.651], [5.698, 2.203, 0.337], [6.908, 7.284, 1.011], [5.411, 0.514, 5.235], [7.709, 8.016, 9.575], [2.865, 4.824, 8.781], [6.721, 10.622, 10.015], [10.861, 5.864, 7.614], [2.33, 6.59, 5.55], [7.673, 7.975, 7.004], [3.222, 6.439, 2.902], [6.573, 3.217, 5.576], [7.073, 10.174, 1.934], [4.811, 8.644, 5.309], [5.501, 5.883, 6.902], [1.75, 9.5, 6.084], [3.343, 4.147, 6.123], [3.803, 10.475, 10.935]], "O": [[9.951, 10.276, 3.108], [1.122, 1.052, 4.383], [2.142, 2.436, 0.837], [10.104, 1.409, 8.248], [7.727, 1.759, 3.246], [7.605, 9.709, 4.738], [0.781, 2.789, 6.517], [1.273, 4.341, 3.618], [7.81, 10.775, 7.547], [2.97, 1.21, 6.665], [1.383, 10.507, 9.195], [2.948, 10.229, 3.826], [9.097, 2.3, 10.947], [4.858, 2.787, 7.624], [9.496, 8.215, 1.102], [4.641, 5.877, 0.498], [4.841, 0.664, 2.571], [1.925, 8.11, 0.008], [9.544, 6.245, 3.094], [10.4, 6.859, 10.126], [7.369, 2.449, 8.761], [5.725, 4.447, 9.578], [3.804, 2.795, 3.77], [9.379, 10.554, 10.777], [1.671, 4.988, 0.373], [9.43, 3.255, 5.133], [7.026, 6.842, 3.934], [5.273, 4.849, 3.442], [2.072, 7.341, 8.255], [3.14, 2.047, 9.418], [8.281, 5.035, 7.243], [5.043, 7.814, 9.042], [4.622, 10.247, 7.971], [10.712, 2.384, 2.396], [10.275, 8.723, 7.937], [10.316, 8.391, 5.14], [10.349, 4.891, 1.178], [10.006, 0.148, 5.743], [4.566, 8.654, 2.495], [0.295, 3.707, 9.472]], "Y": [[10.917, 9.009, 10.344], [8.854, 8.349, 3.29], [5.903, 2.814, 2.615], [9.169, 0.822, 1.866], [2.633, 1.212, 2.784], [7.84, 1.306, 5.334], [0.743, 0.455, 7.063], [3.209, 8.947, 9.237], [8.093, 4.778, 3.863], [5.203, 1.238, 9.009], [3.679, 4.005, 10.728], [0.899, 6.197, 2.274], [10.023, 3.668, 7.545]], "Zr": [[3.218, 4.817, 4.169], [0.762, 7.568, 6.582], [2.545, 3.105, 7.666], [8.821, 6.158, 0.797], [8.962, 6.705, 8.407], [5.776, 10.067, 3.699], [8.575, 0.854, 9.326], [3.767, 10.393, 6.06], [5.336, 6.535, 2.268], [6.163, 6.46, 10.173], [9.009, 9.45, 6.407], [1.043, 5.75, 9.406]]}}, "run_times": ["melt and quench on the learned potential PET-MAD-S 1.6 (with VASP's single points, to correct its pressure), 6 runs (100 atoms): 7,759 to 19,771 s each on 4 vCPUs (AMD EPYC).", "r²SCAN+rVV10 relaxation in VASP, 6 runs (100 atoms): 580 to 2,190 s each on 16 vCPUs (AMD EPYC).", "r²SCAN response to a field in VASP, 4 runs (100 atoms): 1,498 to 3,202 s each on 16 vCPUs (AMD EPYC, Intel Xeon).", "r²SCAN+rVV10 force constants in VASP, 4 runs (100 atoms): 747 to 950 s each on 16 vCPUs (AMD EPYC).", "r²SCAN+rVV10 elastic constants in VASP, 6 runs (100 atoms): 849 to 1,878 s each on 16 vCPUs (AMD EPYC, Intel Xeon).", "HSE06 levels in VASP, 4 runs (100 atoms): 264 to 596 s each on 16 vCPUs (AMD EPYC, Intel Xeon).", "r²SCAN optical spectrum in VASP, 4 runs (100 atoms): 714 to 974 s each on 16 vCPUs (AMD EPYC, Intel Xeon)."]}